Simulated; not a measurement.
{"formula": "InSiS3", "space_group": "C2/m", "property": "spin–orbit splittings at the band edges", "method": {"name": "r²SCAN with spin–orbit coupling", "program": "dft", "known_error": "In our tests on 11 semiconductors with no atom heavier than tellurium, r²SCAN's split-off energies were typically 5% under the measured ones (in Carrier and Wei, arXiv:cond-mat/0403409), while its gaps are usually too narrow, and its spin splittings have had only one test against measurement (Sakano et al., arXiv:1205.3005)."}, "notes": ["The bands, and so the gap, were made self-consistent with spin–orbit coupling, with no atom moved.", "The crystal has an inversion, which with time reversal keeps every level twofold, so no band's spins are split.", "Coordinates of k are in the reciprocal axes of the conventional cell.", "The remaining notes are on the crystal's structure and ground state.", "The gap in r²SCAN+rVV10 is typically 20 to 30% too narrow, by our tests."], "structure": {"cell": {"a": 11.987, "b": 3.532, "c": 10.344, "beta": 91.49}, "sites": [["In", "4i", 0.0937, 0, 0.082], ["Si", "4i", 0.3942, 0, 0.2956], ["S", "4i", 0.1464, 0, 0.5897], ["S", "4i", 0.3091, 0, 0.1141], ["S", "4i", 0.4303, 0, 0.7359]], "relaxed_in": "r²SCAN+rVV10", "starting_structure": "a calculated one from the Alexandria database"}, "values": {"r²SCAN_gap_without_the_coupling_eV": 1.86, "r²SCAN_gap_with_the_coupling_eV": 1.86, "valence_top_at": "zone-boundary point k = (0, 0, 0.5)", "conduction_bottom_at": "near k = (0.96, 0, 0.27)", "valence_spin_splitting_meV": 0, "valence_spin_splitting_coefficient_α_eV_Å": 0, "conduction_spin_splitting_meV": 0, "conduction_spin_splitting_coefficient_α_eV_Å": 0}, "ground_state": {"method": "r²SCAN+rVV10", "program": "dft", "energy_above_hull_meV_per_atom": 61, "magnetic_order": "none"}, "notes_on_the_results": {"notes": ["Without the coupling, neither edge is a threefold level that lies clear of the other bands, so no split-off energy is given.", "The remaining notes are on the crystal's structure and ground state.", "The crystal lies 61 meV per atom above another structure of this formula, one built by analogy with a form of InSiTe₃, in space group P-31m."]}, "run_times": {"this_property": ["r²SCAN single point, 2 runs (10 atoms): 8 s (60 k-points) and 14 s (192 k-points) on 4 vCPUs (AMD EPYC).", "r²SCAN single point with band energies (10 atoms, 60 k-points, bands at 105 k-points): 8 s on 16 vCPUs (AMD EPYC).", "r²SCAN single point with band energies, 2 runs (10 atoms, 60 k-points): 9 s (bands at 44 k-points) and 11 s (bands at 33 k-points) on 4 vCPUs (AMD EPYC).", "r²SCAN+SOC single point with band energies (10 atoms, 60 k-points, with a search for the band edges over many further k-points): 12 s on 16 vCPUs (AMD EPYC).", "Together these used 8.1 vCPU-minutes."]}}